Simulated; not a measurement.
{"material": "amorphous Zr₆₀Y₄₀ oxide", "nominal_atomic_percent": {"O": 64.29, "Y": 14.29, "Zr": 21.43}, "how_its_cells_were_made": "The learned potential PET-MAD-S 1.6 cooled 6 melts of about 98 atoms (starting temperature 4100 to 4400 K) at 89 to 860 K/ps, with its pressure corrected to DFT's, to 45% of their starting temperature, and then to 300 K in a few ps. VASP, in r²SCAN+rVV10 without spin, then relaxed each glass's atoms and volume at 0 K. Springs kept the hot anions from pairing. So fast a quench leaves more disorder than a real glass has, and the composition may really crystallise or unmix.", "cells": 6, "density": {"method": "The volume that VASP's r²SCAN+rVV10 gave after the learned potential's quench.", "known_error": "It was 4% from the measured density (root mean square) in 45 oxide glasses and dense films.", "g_per_cm3": 5.39}, "thermal_conductivity": {"method": "Calculated by the harmonic theory of Allen and Feldman, in r²SCAN+rVV10 without spin, by our plane-wave PAW DFT code. That relaxed each cell's atoms again at its volume, to 0.003 eV/Å, and found its force constants by perturbation theory, at 500 eV and Γ. They were interpolated to 4×4×4 wavevectors, with the long-ranged forces of the Born charges. A mode's diffusivity sums its couplings to the others by the heat flux, and we gave that sum's delta function a Gaussian's standard deviation of 1.1 meV, which is four spacings of the lower half of the modes. The modes have Bose–Einstein statistics, and the structure is frozen at every temperature. Anharmonicity, the long free paths of sound waves, any electrons' heat and a film's interfaces are left out.", "known_error": "It usually reads low, and it failed its check on films. For about 55 bulk oxide glasses at room temperature, it gave a median 0.8 of the measured value, and 0.65 to 1.1 for eight in ten. About a quarter of those were measured as diffusivities, which we multiplied by our own heat capacities. For 19 oxide and nitride films the median was 0.8 too, but that range was 0.5 to 1.6, and it predicted the changes between one laboratory's films no better than assuming none. In–Zn and In–Ga–Zn oxides read 0.45 to 0.75, and no oxide of Hf or Zr could be checked. Other temperatures are nearly unchecked, and the cold values can be much lower still, as Si₃N₄'s was at 100 K.", "numerical_tests": "In tests on three to fourteen oxide cells each, other k-points, a higher cutoff or HSE06 moved the value at 300 K by under 2%. Twice the atoms moved Al₂O₃'s by 2%, and SiO₂'s by −1 ± 8%. VASP's force constants, with our own sum, agreed within 3% in two cells.", "cautions": ["Some of these results are doubtful; see the notes after them."], "at_300_k_w_per_m_k": 0.99, "its_standard_error_over_the_cells": 0.02, "by_cell_at_300_k_w_per_m_k": {"1": 1.01, "2": 0.948, "3": 0.951, "4": 1.02, "5": 0.919, "6": 1.08}, "thermal_diffusivity_at_300_k_mm2_per_s": 0.403, "by_temperature_w_per_m_k": {"100 K": 0.495, "150 K": 0.694, "200 K": 0.832, "250 K": 0.926, "300 K": 0.99, "400 K": 1.07, "500 K": 1.11, "600 K": 1.13}, "notes_on_the_results": {"cautions": ["In cells 4 and 6, the Bragg reflections are near or over our limit for a glass, so there may be some crystalline order.", "In cell 5, some interpolated modes away from Γ are imaginary, and are left out."]}}, "minimum_thermal_conductivity": {"method": "Cahill and Pohl's formula, for comparison, with the speeds of sound from Voigt's averages of VASP's r²SCAN+rVV10 elastic constants. For those a learned potential proposed how the ions follow a strain.", "known_error": "For about 75 oxides and nitrides, the value at 300 K was a median 1.0 times the measured one, and 0.7 to 1.6 for eight in ten. Such cells' Young's moduli average about a fifth under the measured ones, so the speeds are probably a tenth low.", "longitudinal_and_transverse_speeds_km_per_s": [5.78, 3.01], "at_300_k_w_per_m_k": 1.0, "at_high_temperature_w_per_m_k": 1.2}, "thermodynamics": {"method": "Our harmonic sums over the same r²SCAN+rVV10 modes of our DFT code, at constant volume.", "known_error": "They weren't checked against measurements. They leave out anharmonicity, expansion, the glass transition and the configurational entropy.", "heat_capacity_j_per_g_k": {"100 K": 0.183, "150 K": 0.284, "200 K": 0.361, "250 K": 0.417, "300 K": 0.456, "400 K": 0.504, "500 K": 0.53, "600 K": 0.546}, "vibrational_entropy_at_300_k_j_per_k_and_mole_of_atoms": 19.9, "zero_point_energy_mev_per_atom": 64.6}, "vibrations": {"method": "Our sums over the same harmonic r²SCAN+rVV10 modes and Allen–Feldman diffusivities of our DFT code, with the cells pooled. A participation ratio is 1 where all atoms share a mode's energy equally.", "known_error": "They weren't checked against measurements. In four cells of various glasses, VASP's wavenumbers agreed within about 5 cm⁻¹ (root mean square). So small a cell describes the lowest band poorly, and overstates a localised mode's participation ratio.", "columns": ["per cent of the modes", "their mean diffusivity in mm²/s", "per cent of the conductivity at 300 K", "their mean participation ratio at Γ", "per cent of the infrared intensity at Γ, by the Born charges of every cell"], "by_wavenumber_per_cm": {"0 to 50": [1.3, 1.165, 4.9, 0.19, 0.2], "50 to 100": [5.7, 0.646, 11.5, 0.29, 0.9], "100 to 150": [9.8, 0.519, 15.8, 0.31, 2.1], "150 to 200": [9.7, 0.478, 14.0, 0.36, 4.9], "200 to 250": [9.2, 0.415, 11.1, 0.42, 7.8], "250 to 300": [9.2, 0.351, 9.0, 0.45, 13.5], "300 to 350": [8.6, 0.32, 7.3, 0.43, 16.4], "350 to 400": [8.1, 0.322, 6.4, 0.39, 15.5], "400 to 450": [8.1, 0.316, 5.9, 0.37, 14.4], "450 to 500": [7.8, 0.286, 4.7, 0.35, 8.9], "500 to 550": [6.6, 0.282, 3.6, 0.32, 6.2], "550 to 600": [4.8, 0.27, 2.3, 0.31, 3.7], "600 to 650": [3.3, 0.261, 1.4, 0.29, 2.1], "650 to 700": [3.5, 0.246, 1.2, 0.25, 1.3], "700 to 750": [2.7, 0.202, 0.7, 0.16, 1.4], "750 to 800": [1.3, 0.094, 0.1, 0.08, 0.5], "800 to 850": [0.1, 0.03, 0.0, 0.02, 0.1]}}, "dielectric_response": {"method": "Perturbation theory in r²SCAN+rVV10 by our DFT code, on a shifted 2×2×2 mesh, with the ions' part from the harmonic modes at Γ. One soft mode can dominate that part in a cell, so these are medians over every cell.", "known_error": "These weren't themselves checked against measurements. In 356 oxide cells both constants were a median 2% above those of a method in VASP, whose static constant erred by about 25% against measured oxides. That one was 1.6 to 1.8 times too high for five of nine films with much La or Zr, and only 0.4 to 0.6 of the four highest measured constants, those of Nb₂O₅, SrTa₂O₆, LaLuO₃ and a bismuth borate.", "electronic_dielectric_constant": 4.39, "static_dielectric_constant": 21.8, "mean_born_charges_e": {"O": -2.52, "Y": 3.88, "Zr": 4.97}}, "notes_on_the_results": {"remarks": ["3 of the 6 melts showed Bragg peaks at first, and ended amorphous only when cooled again, faster."]}, "run_times": ["r²SCAN+rVV10 relaxation, perturbation theory with a field and Allen–Feldman sums in our DFT code, 6 runs (98 atoms): 477 to 659 s each on 16 vCPUs (AMD EPYC)."]}